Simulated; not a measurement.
{"formula": "Cu3(PO4)2", "space_group": "P2_1/c", "property": "effective masses", "method": {"name": "r²SCAN without spin–orbit coupling or phonons, as the bare bands' conductivity masses, averaged over each edge's carriers at 300 K", "program": "The DFT code and BoltzTraP2 26.3.1"}, "notes": ["A carrier's mass is the harmonic mean over directions.", "The distance to the next band is the least at one k-point, among the states within 0.1 eV of the edge.", "A density-of-states mass is that of one band with both spins which would hold as many carriers.", "The moments are held in their order, which a real crystal may have lost at 300 K. Another order, even of nearly the same energy, can halve or double a heavy mass.", "Coordinates of k are in the reciprocal axes of the conventional cell.", "The remaining notes are on the crystal's structure and ground state.", "r²SCAN can choose the wrong magnetic order, or give one to a crystal that really has none."], "caution": "Some of these results are doubtful; see the notes after them.", "structure": {"cell": {"a": 6.003, "b": 7.537, "c": 6.432, "beta": 109.51}, "sites": [["Cu", "2a", 0, 0, 0], ["Cu", "4e", 0.271, 0.234, 0.3928], ["P", "4e", 0.2598, 0.6157, 0.1555], ["O", "4e", 0.0521, 0.746, 0.5877], ["O", "4e", 0.2257, 0.0048, 0.8408], ["O", "4e", 0.2536, 0.5104, 0.9537], ["O", "4e", 0.4949, 0.7154, 0.2508]], "relaxed_in": "r²SCAN", "starting_structure": "a calculated one from the Alexandria database"}, "values": {"electron_mass_mₑ": 12, "electron_masses_by_direction_mₑ": {"along b": 8.5, "at 4° from [10−1]": 9.6, "along [101]": 37}, "electron_density_of_states_mass_mₑ": 8.2, "effective_density_of_conduction_states_at_300_K_per_cm3": 5.9e+20, "conduction_bottom_at": "Γ", "distance_to_the_next_conduction_band_of_its_spin_eV": 0.0, "distance_to_the_conduction_bottom_of_the_other_spin_eV": 0.25, "hole_mass_mₑ": 12, "hole_masses_by_direction_mₑ": {"at 6° from c": 7.3, "along b": 17, "at 6° from the normal to the bc plane": 21}, "hole_density_of_states_mass_mₑ": 12, "effective_density_of_valence_states_at_300_K_per_cm3": 1e+21, "valence_top_at": "near k = (0.5, 0.21, 0)", "distance_to_the_next_valence_band_of_its_spin_eV": 0.0, "distance_to_the_valence_top_of_the_other_spin_eV": 0.01}, "ground_state": {"method": "r²SCAN", "program": "dft", "energy_above_hull_meV_per_atom": 34, "magnetic_order": "ferrimagnetic", "kind_of_order_is_decided_in_this_method": false}, "notes_on_the_results": {"notes": ["The valence band comes within 0.02 eV of its top at Γ too.", "HSE06 puts the valence top at zone-boundary point k = (0.5, 0, 0), so the holes' masses may differ from these.", "The gap of these bands, 1.26 eV, is well under HSE06's, 3.60, but HSE06 can overstate the gaps of such compounds, so either may be the nearer.", "The remaining notes are on the crystal's structure and ground state.", "The crystal lies 34 meV per atom above another structure of this formula, one from the Materials Project in space group P-1.", "The magnetic order is undecided, since the lowest states are too close to rank with confidence.", "Without a U, the gap in r²SCAN of a compound with moments on an open d shell can be several times too narrow."], "on_the_method": {"known_error": "We have no test on magnets or on bands as narrow as its electrons' and holes', whose masses depend strongly on the functional, and whose real carriers often hop as small polarons."}}, "run_times": {"this_property": ["r²SCAN single point with band energies, 6 runs (26 atoms, 144 k-points, spin-polarised): from 36 s (bands at 63 k-points) to 5.4 min (bands at 320 k-points) on 16 vCPUs, summing to 17 min.", "BoltzTraP2, band interpolation and Boltzmann transport (26 atoms, 16 bands, 523 irreducible k-points): 10 s on 4 vCPUs (AMD EPYC).", "Together these used 4.5 vCPU-hours."]}}